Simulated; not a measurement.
{"formula": "KCN", "space_group": "Pmmn", "property": "the elastic constants, and the bulk, shear and Young's moduli", "method": {"name": "small strains, starting from the crystal as relaxed in revPBE", "program": "our DFT code", "run_in": "revPBE", "as_run": ["Our DFT code strained the relaxed crystal, in revPBE."], "by_quantity": ["bulk modulus: revPBE, Hill's mean", "elastic constant C₁₁, elastic constant C₁₂, elastic constant C₁₃, elastic constant C₃₃, elastic constant C₄₄, elastic constant C₆₆: revPBE; in the model cell's axes, which needn't be the real crystal's"], "in_general": "The cell is strained slightly along each independent direction, its atoms are relaxed, and the elastic constants are read from the stresses, in the ground state's own method and magnetic order. The moduli are Hill's means for a dense polycrystal at 0 K. They say how a perfect crystal gives at first, and nothing of when it yields or breaks. Our DFT code, VASP or ABINIT gives the forces and stresses, and our own scripts fit the constants to them. Outside our DFT code they also relax the atoms, and they correct VASP's stress for its cutoff.", "caveats": ["At room temperature it is cubic, with its CN ions oriented at random. This is the ordered orthorhombic form that it takes when cold."]}, "notes": ["Our DFT code strained the relaxed crystal, in revPBE."], "caution": "Some of these results are doubtful; see the notes after them.", "values": {"bulk_modulus_in_GPa": 12, "shear_modulus_in_GPa": 4, "Young's_modulus_in_GPa": 12}, "structure": {"origin_choice": 2, "cell": {"a": 4.383, "b": 6.464, "c": 5.433}, "sites": [["K", "2a", 0.25, 0.25, 0.2325], ["C", "2b", 0.25, 0.75, 0.3505], ["N", "2b", 0.25, 0.75, 0.1331]], "relaxed_in": "revPBE", "starting_structure": "a calculated one from the Materials Cloud three-dimensional crystals database, as copied in the data set Massive Atomic Diversity"}, "notes_on_the_results": {"notes": ["Elastic constants in GPa (atoms relaxed under strains of about 1%, x along a and y in the plane of a and b): C₁₁ = 20.9, C₁₂ = 4.3, C₁₃ = 11.0, C₂₂ = 18.9, C₂₃ = 5.7, C₃₃ = 29.6, C₄₄ = 1.0, C₅₅ = 6.3, C₆₆ = 4.8.", "A polycrystal, by Hill's mean: bulk modulus 11.9 GPa, shear modulus 4.3 GPa, Young's modulus 11.6 GPa, Poisson's ratio 0.34. The crystal is so anisotropic that the mean is only a rough guide, since Reuss's and Voigt's bounds put the shear modulus between 3.0 and 5.6 GPa."]}, "run_times": {"this_calculation": ["Our DFT code, revPBE relaxation in a fixed cell for the elastic constants, 7 runs (6 atoms, 120 k-points): from 3 s (1 step) to 31 s (7 steps) on 4 vCPUs, summing to 1.9 min."]}}